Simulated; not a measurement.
{"formula": "NbPt9In2", "space_group": "P4/mmm", "property": "relaxed structure and formation energy", "method": {"name": "r²SCAN", "program": "our DFT code", "known_error": "On alloys and other crystals with few anions or none in our tests, it missed measured formation enthalpies by 0.05 eV per atom and volumes by 1.5% on average. Its competing phases and elements may have used any of our builds. Put on one zero, their energies agreed within 0.13 meV per atom in nine of ten, but about one magnetic run in fifty ended in another state."}, "notes": ["A learned potential took the relaxation's first steps, and DFT finished it. No distortion of lower symmetry was looked for, except any that an order of spins or orbitals brings, so the crystal may be unstable against one.", "The values with spin–orbit coupling rest on a further run, with no atom moved. All the others leave it out. In our tests on six compounds, our DFT code and VASP differed by 0.01 eV per atom on average in the coupling's effect on the formation energy.", "The hull is built from a list of measured and predicted phases of these elements, in the same method. Most of those were relaxed by a learned potential and then loosely by DFT, which in a few left the potential's cell as it was.", "In our tests the cohesive energies of 22 transition metals missed by 0.4 eV per atom on average, and a compound carries its elements' errors in proportion.", "The states at the Fermi level are averaged over about 0.1 eV.", "A label such as Pt1 counts that element's sites, in the structure's order.", "The formation energy is relative to bcc Nb, fcc Pt and tetragonal In.", "Our list of phases has no other structure of this formula, so none was compared."], "structure": {"cell": {"a": 4.003, "c": 11.98}, "sites": [["Nb", "1a", 0, 0, 0], ["Pt", "1c", 0.5, 0.5, 0], ["Pt", "2e", 0, 0.5, 0.5], ["Pt", "2h", 0.5, 0.5, 0.3299], ["Pt", "4i", 0, 0.5, 0.1586], ["In", "2g", 0, 0, 0.3348]], "relaxed_in": "r²SCAN", "before_relaxation": {"source": "a calculated one from the Alexandria database", "space_group": "P4/mmm", "cell": {"a": 4.035, "c": 12.083}, "sites": [["Nb", "1a", 0, 0, 0], ["Pt", "1c", 0.5, 0.5, 0], ["Pt", "2e", 0, 0.5, 0.5], ["Pt", "2h", 0.5, 0.5, 0.3302], ["Pt", "4i", 0, 0.5, 0.1587], ["In", "2g", 0, 0, 0.3347]]}}, "values": {"formation_energy_eV_per_atom": -0.573, "energy_above_hull_meV_per_atom": 0, "cohesive_energy_eV_per_atom": 5.77, "band_gap_eV": 0.0, "states_at_fermi_level_per_eV_per_atom": 0.38, "unenhanced_sommerfeld_coefficient_mJ_per_K2_per_mol_of_atoms": 0.89, "density_g_per_cm3": 17.97, "volume_Å3_per_atom": 16.0, "magnetic_order": "none", "formation_energy_with_spin_orbit_eV_per_atom": -0.541, "band_gap_with_spin_orbit_eV": 0.0, "states_at_fermi_level_with_spin_orbit_per_eV_per_atom": 0.41, "dimensions_of_bonding": 3, "is_polar": false, "nearest_neighbours_Å": {"Nb–Pt": 2.76, "Pt–Pt": 2.76, "Pt–In": 2.81}, "neighbours": {"Nb": "12 Pt (8 at 2.76 and 4 at 2.83 Å) [cuboctahedron]", "Pt1": "8 Pt at 2.76 Å and 4 Nb at 2.83 Å [cuboctahedron]", "Pt2": "4 In at 2.81 Å and 8 Pt (4 at 2.83 and 4 at 2.86 Å) [cuboctahedron]", "Pt3": "4 In at 2.83 Å and 8 Pt (4 at 2.86 and 4 at 2.87 Å) [cuboctahedron]", "Pt4": "2 Nb at 2.76 Å, 8 Pt (2 at 2.76, 4 at 2.83 and 2 at 2.87 Å) and 2 In at 2.91 Å [cuboctahedron]", "In": "12 Pt (4 at 2.81, 4 at 2.83 and 4 at 2.91 Å) [cuboctahedron]"}, "shortest_distances_of_other_pairs_Å": {"In–In": 3.96}, "lowest_mixture_of_other_formulas": [{"formula": "NbPt12In3", "space_group": "P4/mmm", "share_of_atoms": 0.667, "formation_energy_eV_per_atom": -0.538, "structure_is_from": "Alexandria"}, {"formula": "NbPt6In", "space_group": "P4/mmm", "share_of_atoms": 0.333, "formation_energy_eV_per_atom": -0.621, "structure_is_from": "Alexandria"}], "energy_above_that_mixture_meV_per_atom": -7}, "notes_on_the_results": {"notes": ["The relaxed crystal is itself among the listed phases, one from Alexandria.", "No lower state came from starting with parallel spins."]}, "run_times": {"relaxation_and_ground_state": ["The learned potential PET-MAD, first guess at the structure, which DFT may not use (12 atoms): 12 s on 4 vCPUs (Intel Xeon).", "Our DFT code, r²SCAN single point, 5 runs (12 atoms): from 15 s (243 k-points, spin-polarised, light settings) to 37 s (432 k-points) on 4 vCPUs (Intel Xeon), summing to 1.9 min.", "Our DFT code, r²SCAN relaxation (12 atoms, 196 k-points, 5 steps): 11 s on 16 vCPUs (Intel Xeon).", "Our DFT code, r²SCAN single point with band energies (12 atoms, 256 k-points, bands at 115 k-points): 8 s on 16 vCPUs (AMD EPYC).", "Our DFT code, r²SCAN single point with density of states (12 atoms, 147 k-points, 1,176-point k-mesh for the density of states): 7 s on 16 vCPUs (AMD EPYC).", "Our DFT code, r²SCAN+SOC single point with density of states (12 atoms, 147 k-points, 1,176-point k-mesh for the density of states): 34 s on 16 vCPUs (AMD EPYC).", "Together these used 24 vCPU-minutes."]}}